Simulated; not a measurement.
{"capacitor": "A film of tetragonal (P4mm) PbTiO₃ (001), 17 cation planes thick, ending in PbO, at the polar bulk's lattice, between IrO₂-ended SrIrO₃(001) electrodes", "model": "It's a periodic stack at 0 K, which starts as one domain with abrupt, coherent interfaces, though the search may move their outermost anions. One slab of the electrode joins the film's top to the next image's bottom, which shorts the capacitor. The cell's area is 15.0 Å², each plane has 1 of the film's cations, and the electrodes are strained onto it. All but three planes at each face of the film move sideways as one, so in its middle the octahedra can't tilt, nor the film polarise in its plane. Each electrode is centred on the fourfold axis of a simple perovskite's cell, and the stack is held to whatever symmetry it has.", "method": "Plane-wave PAW DFT in VASP 6.6.1 at 520 eV, with 6 irreducible k-points, Gaussian smearing of 0.15 eV and no spin. For each face the learned potential PET-MAD proposed structures, from the registries that keep a simple perovskite's fourfold axis, at one orientation of the electrode. The whole stack's atoms and its third cell vector were then relaxed in r²SCAN+rVV10, with PET-MAD proposing the steps. Every other method is a single point on that structure. A barrier is the distance from the Fermi level to the film's band edge, extrapolated to its outermost cations along the straight line of the electrostatic potential at its middle's atoms, whose slope is the field. In a polar (001) fluorite that line is fitted with a tail from each face, which falls to 31% a plane, so its field is the one that the middle would have without the faces' distortions. r²SCAN+rVV10's edges are those of a crystal that repeats the film's middle, on a Γ-centred mesh and without spin–orbit coupling. Each other method's edges are those, moved by its difference from r²SCAN+rVV10 in the bulk. r²SCAN+rVV10, PBEsol, LDA and RPBE, whose gaps are too small, are each self-consistent in the whole stack, as is TASK, whose gap is wider. The values with HSE06's edges keep r²SCAN+rVV10's potential and Fermi level in the stack. HSE06's shift of the bulk's edges is calculated with the PAW file Pb_d, and everything else with Pb_d_GW. The polarisation is the Berry phase of the crystal that repeats the middle, and the displacement field adds the electrons' response to the film's field, by PBEsol's optical permittivity. A layer's offset is null where it lacks a fifth or more of the bulk's anions. A contact is a pair within 1.2 times the sum of its covalent radii, and isn't a bond where anions lie between two metals.", "known_errors": "These ideal interfaces miss our marks against measured ones, which are rough, oxidised and full of defects. Our 52 barriers with HSE06's edges are a mean of 0.6 eV (28%) off, counting three that we couldn't calculate as wholly wrong, and their changes between electrodes 0.47 eV (94%), with 71% of signs right. In GaN the Fermi level always came out too near the valence band, by up to 1.2 eV. In our own tests, HSE06 in the whole stack differed from its edges alone by a mean of 0.15 eV, and by up to 0.7 (25%). An electrode twice as thick moved two stacks' barriers by up to 0.07 eV (3%), and Quantum ESPRESSO matched VASP's PBEsol barriers to a mean of 0.01 eV (under 1%). The barriers' changes on switching also miss our mark. Eight are a mean of 0.7 eV (130%) from measured ones, which is worse than guessing no change. SrRuO₃'s screening length on BaTiO₃ is 2.1 and 3.4 times two measured ones. An electrode twice as thick moved two stacks' changes by 0.05 eV (14 and 10%). Faces of nearly the same energy can have very different barriers, and the search can miss a lower one. Between HfO₂, Hf₀.₅Zr₀.₅O₂ and ZrO₂ on one electrode, beyond the usual shift between those films, 30% of the barriers differed by over 0.25 eV (14% of their mean), and the worst by 2.5 eV, which can reverse the change on switching. So such a difference may come from the face that was found, and not from the film or electrode.", "numerical_checks": "The relaxation took 6 DFT points, and left a largest force of 0.020 eV/Å. A single point with spin ended with moments of up to 0.70 µB, on Ir, and an energy 0.128 eV a cell lower. A finer k-mesh moves PBEsol's barriers by up to 0.042 eV (2.5% of its gap), and the voltage across the film from -0.974 to -0.981 V (by 1%). Spin moves r²SCAN+rVV10's barriers by up to 0.076 eV (3.7% of its gap), and the voltage across the film from -1.099 to -1.178 V (by 7%).", "doubts": ["Some of these results are doubtful; see the notes after them."], "the_film's_bulk": {"lattice": "stress-free", "atoms_in_its_cell": 5, "that_cell's_r²SCAN+rVV10_edges_A": [3.879, 3.879, 4.179], "angles_deg": [90.0, 90.0, 90.0], "gaps_eV": {"r²SCAN+rVV10": 2.04, "PBEsol": 1.7, "LDA": 1.64, "RPBE": 1.78, "TASK": 2.55, "HSE06": 2.94}, "the_polar_phase's_r²SCAN+rVV10_polarisation_across_the_film_uC_per_cm2": 91.8, "its_PBEsol_optical_permittivity": 6.77}, "the_electrodes": {"crystal": "cubic perovskite SrIrO₃", "face": "IrO₂-ended SrIrO₃(001)", "r²SCAN+rVV10_bulk_a_b_c_A": [3.96, 3.96, 3.96], "principal_strains_to_fit_the_film_percent": [-2.1, -2.1], "atomic_planes": 7, "atoms_in_its_first_plane": {"Ir": 1, "O": 2}}, "on_switching": {"about": "The downward state is the upward one inverted. Each electrode keeps one registry in both polarities, but its bonding can change. The effective screening length is ε₀ times the barrier's change over the displacement field's, and is negative where that bonding outweighs the imperfect screening.", "either_electrode": {"electron_barrier_with_the_polarisation_pointing_away_less_towards_it_eV": {"r²SCAN+rVV10": 1.1, "PBEsol": 0.97, "LDA": 0.95, "RPBE": 1.02, "TASK": 1.24, "the_methods_agree_in_sign": "yes", "PBEsol_on_a_finer_k-mesh": 0.98, "r²SCAN+rVV10_with_spin": 1.18}, "r²SCAN+rVV10_effective_screening_length_A": 0.066}}, "polarised_upwards": {"outcome": "It stays polar, with 82% of the bulk's polarisation across its middle.", "between_the_outermost_cation_planes_A": 32.72, "barriers_at_the_bottom_and_top_eV": {"HSE06's edges on r²SCAN+rVV10's line-up": {"for_electrons": [1.77, 0.67], "for_holes": [1.13, 2.23]}, "r²SCAN+rVV10": {"for_electrons": [1.25, 0.15], "for_holes": [0.75, 1.85]}, "PBEsol": {"for_electrons": [0.9, -0.07], "for_holes": [0.75, 1.73]}, "LDA": {"for_electrons": [0.85, -0.11], "for_holes": [0.75, 1.7]}, "RPBE": {"for_electrons": [0.98, -0.04], "for_holes": [0.76, 1.78]}, "TASK": {"for_electrons": [1.55, 0.31], "for_holes": [0.96, 2.2]}, "PBEsol_on_a_finer_k-mesh": {"for_electrons": [0.94, -0.04], "for_holes": [0.71, 1.69]}, "r²SCAN+rVV10_with_spin": {"for_electrons": [1.32, 0.14], "for_holes": [0.68, 1.85]}}, "upward_field_in_the_film_MV_per_cm": {"r²SCAN+rVV10": -3.4, "PBEsol": -3.0, "LDA": -2.9, "RPBE": -3.1, "TASK": -3.8}, "r²SCAN+rVV10_in_the_middle": {"upward_polarisation_of_its_structure_at_no_field_uC_per_cm2": 75.7, "upward_displacement_field_uC_per_cm2": 73.7, "strain_across_the_film_percent": -1.9}, "r²SCAN+rVV10_cation_planes_from_the_bottom": {"height_A": [0.0, 1.93, 4.09, 6.03, 8.19, 10.13, 12.29, 14.23, 16.39, 18.33, 20.49, 22.44, 24.59, 26.54, 28.68, 30.61, 32.72], "cations'_offset_above_their_layer's_anions_A": [0.34, 0.26, 0.36, 0.28, 0.36, 0.28, 0.36, 0.28, 0.36, 0.28, 0.36, 0.28, 0.36, 0.28, 0.35, 0.28, 0.29], "that_offset_in_the_bulk_A": [0.47, 0.34, 0.47, 0.34, 0.47, 0.34, 0.47, 0.34, 0.47, 0.34, 0.47, 0.34, 0.47, 0.34, 0.47, 0.34, 0.47], "states_at_the_Fermi_level_per_eV_and_cation": [0.063, 0.0074, 0.0023, 0.00049, 5.3e-05, 1.3e-05, 1.1e-06, 5.8e-07, 9.8e-08, 1.6e-06, 1.5e-06, 5.5e-05, 6.4e-05, 0.0014, 0.0043, 0.018, 0.16], "cations'_mean_Bader_charge_e": [1.44, 2.3, 1.43, 2.3, 1.43, 2.3, 1.43, 2.3, 1.43, 2.3, 1.43, 2.3, 1.43, 2.3, 1.43, 2.29, 1.43]}, "r²SCAN+rVV10_interfaces": {"bottom": {"outermost_cations_to_the_electrode's_first_plane_A": 2.44, "that_plane's_buckling_A": 0.23, "outermost_non-metals'_heights_beyond_those_cations_A": {"O": [0.34]}, "contacts_from_the_film_to_the_electrode": [{"pair": "O–Ir", "per_nm2": 6.6, "shortest_and_mean_A": [1.95, 1.95]}], "Bader_charge_of_the_electrode's_nearer_half_e_per_nm2": -0.11, "outermost_non-metals'_mean_Bader_charges_e": {"O": -1.08}, "search": "Of 2 structures relaxed on PET-MAD, no other was distinct and low enough to try in DFT."}, "top": {"outermost_cations_to_the_electrode's_first_plane_A": 1.66, "that_plane's_buckling_A": 0.28, "outermost_non-metals'_heights_beyond_those_cations_A": {"O": [-0.29]}, "contacts_from_the_film_to_the_electrode": [{"pair": "O–Ir", "per_nm2": 6.6, "shortest_and_mean_A": [2.14, 2.14]}, {"pair": "Pb–O", "per_nm2": 26.6, "shortest_and_mean_A": [2.49, 2.49]}, {"pair": "Pb–Ir", "per_nm2": 26.6, "shortest_and_mean_A": [3.31, 3.31]}, {"pair": "Pb–Sr", "per_nm2": 6.6, "shortest_and_mean_A": [3.98, 3.98]}], "Bader_charge_of_the_electrode's_nearer_half_e_per_nm2": -2.8, "outermost_non-metals'_mean_Bader_charges_e": {"O": -1.13}, "search": "Of 2 structures relaxed on PET-MAD, no other was distinct and low enough to try in DFT."}}, "r²SCAN+rVV10_structure": {"formula": "Pb9O36Ti8Ir4Sr3", "cell_A": [[3.879, 0.0, 0.0], [0.0, 3.879, 0.0], [0.0, 0.0, 49.142]], "atoms_x_y_z_A": "O 0.00 1.94 -6.59; O 1.94 0.00 -6.59; Ir 1.94 1.94 -6.40; O 1.94 1.94 -4.43; Sr 0.00 0.00 -4.30; O 0.00 1.94 -2.52; O 1.94 0.00 -2.52; Ir 1.94 1.94 -2.29; O 1.94 1.94 -0.34; Pb 0.00 0.00 0.00; O 1.94 0.00 1.67; O 0.00 1.94 1.67; Ti 1.94 1.94 1.93; O 1.94 1.94 3.73; Pb 0.00 0.00 4.09; O 1.94 0.00 5.76; O 0.00 1.94 5.76; Ti 1.94 1.94 6.03; O 1.94 1.94 7.83; Pb 0.00 0.00 8.19; O 1.94 0.00 9.86; O 0.00 1.94 9.86; Ti 1.94 1.94 10.13; O 1.94 1.94 11.93; Pb 0.00 0.00 12.29; O 1.94 0.00 13.95; O 0.00 1.94 13.95; Ti 1.94 1.94 14.23; O 1.94 1.94 16.03; Pb 0.00 0.00 16.39; O 1.94 0.00 18.05; O 0.00 1.94 18.05; Ti 1.94 1.94 18.33; O 1.94 1.94 20.13; Pb 0.00 0.00 20.49; O 1.94 0.00 22.16; O 0.00 1.94 22.16; Ti 1.94 1.94 22.44; O 1.94 1.94 24.24; Pb 0.00 0.00 24.59; O 1.94 0.00 26.26; O 0.00 1.94 26.26; Ti 1.94 1.94 26.54; O 1.94 1.94 28.34; Pb 0.00 0.00 28.68; O 1.94 0.00 30.33; O 0.00 1.94 30.33; Ti 1.94 1.94 30.61; O 1.94 1.94 32.43; Pb 0.00 0.00 32.72; O 0.00 1.94 34.29; O 1.94 0.00 34.29; Ir 1.94 1.94 34.57; O 1.94 1.94 36.57; Sr 0.00 0.00 36.70; O 0.00 1.94 38.48; O 1.94 0.00 38.48; Ir 1.94 1.94 38.66; O 1.94 1.94 40.65; Sr 0.00 0.00 40.73"}}, "notes_on_the_results": {"doubts": ["In this stack, in r²SCAN+rVV10 a band edge at a face is within 0.3 eV of the Fermi level or past it, so carriers may spill into the film and screen it more than they would with the true gap."]}, "run_times": ["r²SCAN+rVV10 relaxation of the film's bulk crystal in VASP (5 atoms): 538 s on 32 vCPUs (AMD EPYC).", "r²SCAN+rVV10, PBEsol, LDA, RPBE, TASK band edges of the film's bulk crystal in VASP (5 atoms): 48 s on 32 vCPUs (AMD EPYC).", "r²SCAN+rVV10, HSE06 band edges of the film's bulk crystal in VASP (5 atoms): 689 s on 32 vCPUs (AMD EPYC).", "r²SCAN+rVV10 Berry phases and PBEsol optical permittivity of the film's bulk crystal in VASP (5 atoms): 880 s on 32 vCPUs (AMD EPYC).", "r²SCAN+rVV10 relaxation of an electrode's bulk crystal in VASP (5 atoms): 329 s on 16 vCPUs (AMD EPYC).", "search for an interface's structure with the learned potential PET-MAD, 2 runs (35 atoms): 30 to 34 s each on 8 vCPUs (Intel Xeon).", "first relaxation of a capacitor with the learned potential PET-MAD (60 atoms): 15 s on 8 vCPUs (AMD EPYC).", "r²SCAN+rVV10 relaxation of a capacitor in VASP, with steps from PET-MAD (60 atoms): 1,227 s on 32 vCPUs (AMD EPYC).", "r²SCAN+rVV10 single point of a capacitor in VASP, with Bader charges by critic2 (60 atoms): 427 s on 32 vCPUs (AMD EPYC).", "PBEsol, LDA, RPBE single points of a capacitor in VASP (60 atoms): 415 s on 32 vCPUs (Intel Xeon).", "PBEsol single point of a capacitor in VASP (60 atoms): 378 s on 32 vCPUs (AMD EPYC).", "r²SCAN+rVV10 single point of a capacitor with spin in VASP (60 atoms): 927 s on 32 vCPUs (AMD EPYC).", "TASK single point of a capacitor in VASP (60 atoms): 365 s on 32 vCPUs (AMD EPYC).", "r²SCAN+rVV10 band edges and Berry phase of a crystal that repeats the film's middle in VASP (5 atoms): 134 s on 32 vCPUs (AMD EPYC)."]}